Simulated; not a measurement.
{"step": "Ta(NH)F* + H* → Ta(NH)* + HF*", "face": "ε-TaN(10-11)", "about": "Part of a network of reactions for the thermal atomic layer deposition of TaN on itself. The slab was cut from the crystal at rev-vdW-DF2's lattice (a = 5.210, c = 2.913 Å), and is 9.2 Å thick, with its lowest 58% of atoms held and N outermost. In rev-vdW-DF2 it had the lowest surface energy of 12 endings with the film's own formula, of 4 low-index faces that aren't polar, each in its smallest cell. In rev-vdW-DF2's tests of this slab with Cl, CO and an adatom, a finer k-mesh than the energies' moved an energy of adsorption by up to 0.02 eV (0.7%), a wider cell (where the site was the same) by 0.006 eV (0.3%), and more held layers by 0.03 eV (1.1%), where the percentages are of those energies' mean size. Vibrations are taken on a rigid slab, so by the reduced mass the stretch of a bond to one of its N, other than H's, can be a quarter or more too low. The film is taken to be this form of the crystal, though it may grow in another, or be amorphous.", "method": "Plane-wave PAW DFT in our DFT code. rev-vdW-DF2 made the structures and vibrations, from starts that learned potentials proposed, and r²SCAN+rVV10, optB88-vdW and RPBE are single points on those structures. optB88-vdW is close kin to rev-vdW-DF2, so their agreement shows little, and RPBE has no dispersion, so it binds large fragments too weakly. A star marks what is adsorbed. Each fragment is alone in its cell on a clean face, where a film that grows is crowded and rough. Energies are electronic, with no zero-point energy unless they say so. The slab is Ta48N48, with its lowest 56 atoms held, in a cell of 1.12 nm² by 25 Å, with a dipole correction. Its k-mesh is 2×2 shifted for structures and 3×3 shifted for energies, which are extrapolated from a Gaussian smearing of 0.2 eV. Each energy had a search for lower electronic states. rev-vdW-DF2's also tested for a magnet, and the other methods have spin only where it found one. Wavenumbers are with the slab held still, so by the reduced mass the stretch of a bond to one of its atoms is too low, by up to about half where that atom is much the lighter. Reactants and products are each at their lowest found, and apart, from runs that aren't among those timed here. Atoms count as bonded within 1.22 times the sum of their covalent radii plus 0.1 Å, and hollows of different stacking aren't told apart.", "search": "The learned potential PET-MAD began 18 scans and 40 guesses with the bonds half made, and refined the lowest, which it also tried at 24 other places. Another learned potential climbed from 32 copies of the lowest tops. DFT tried 3 of the lowest paths, and a lower one may exist. Moves between sites and conformers are taken to be faster than the step. One calculator jumped between all these structures, which is the likely cause of any warning on its trajectory's energy.", "known_errors": ["Against 15 barriers of small molecules on Ru, Rh, Ir and NiAl, derived from measurements (three are those of functionals that match molecular beams, one of them RPBE), the mean absolute error was 0.41 eV (46% of the mean size) in rev-vdW-DF2, 0.50 (55%) in r²SCAN+rVV10, 0.35 (39%) in optB88-vdW and 0.16 (18%) in RPBE. On average rev-vdW-DF2 put the 7 from the gas 0.56 eV (77%) too low, the 5 splittings on the surface 0.29 eV (31%) too low and the 3 recombinations 0.28 eV (22%) too high. In rev-vdW-DF2, 29 differences between them of over 0.2 eV (0.87 on average) were 58% off, and 86% had the right sign. So rev-vdW-DF2 missed our pass mark (0.2 eV and 25%, with differences under 50% off and 85% right in sign). RPBE met it. Trends between faces are barely tested. No measured case had a halogen, a precursor or a large ligand, or was on Mo or a silicide.", "In all 26 whole reactions that were checked against tabulated enthalpies (of metal halides, carbonyls and RuO₄), all four methods put the way from the gaseous precursor to the film too far uphill, by a mean 1.6 to 1.9 eV a molecule (47% to 57% of the mean size). Their spread doesn't show this error, and how it's shared among the steps is unknown.", "A random 162 steps were searched again on PET-MAD alone, about three times as hard and from another seed. In rev-vdW-DF2 its top was over 0.1 eV lower (about 14% of a typical barrier) in 24, and that much higher in 11. Only 10 of the lower ones were converged saddles that lead to the products, and those were at most 0.5 eV lower.", "As a test of the program alone, VASP made r²SCAN+rVV10 single points on the same structures for 1099 steps of smaller fragments without spin. Its barriers differed from our DFT code's by a mean 0.004 eV (0.6% of their mean size), and by at most 0.03."], "outcome": "The top is a saddle that was converged on DFT's forces, with a negative curvature along its mode. DFT relaxations from its two sides gave the structures before and after it. Those could stop at 0.05 eV/Å, so either may be a shelf and no true minimum.", "top_above_the_reactants_eV": {"r²SCAN+rVV10": 3.99, "optB88-vdW": 3.83, "RPBE": 3.67}, "rates": {"about": "By transition-state theory, at kT/h over the highest in free energy of the top and the two sides, with no tunnelling, diffusion or count of equivalent paths. Where two fragments meet, a constant is per site, and is to be multiplied by both coverages. The adsorbate's atoms vibrate harmonically on a rigid slab, with imaginary modes and those under 50 cm⁻¹ raised to that, which understates the entropy of what is loosely bound.", "°C": [200, 300, 400], "forward": {"rev-vdW-DF2_zero_point_change_to_the_top_eV": -0.01, "rev-vdW-DF2_prefactor_over_the_top_at_300_°C_per_s": "4.8e+13", "log10_rate_constant_per_s": {"rev-vdW-DF2": [-26.2, -19.1, -14.2], "r²SCAN+rVV10": [-28.8, -21.3, -16.0], "optB88-vdW": [-27.2, -19.9, -14.9], "RPBE": [-25.4, -18.5, -13.6], "range": [3.4, 2.8, 2.4], "range_without_RPBE": [2.6, 2.2, 1.8]}}}, "in_rev-vdW-DF2": {"apart": {"Ta(NH)F*": "Ta to 1 N and 4 Ta; N to 2 Ta", "H*": "H to 2 Ta", "Ta(NH)*": "Ta to 1 N and 4 Ta; N to 2 Ta"}, "along_the_path": {"before": {"eV_against_the_top_on_the_structures_mesh": -2.79, "parting_Ta1–F2_Å": 1.9, "forming_F2–H5_Å": 2.89, "bonded": "Ta to 2 N and 4 Ta; N to 1 Ta; H to 1 Ta"}, "top": {"eV_against_the_top_on_the_structures_mesh": 0.0, "parting_Ta1–F2_Å": 3.61, "forming_F2–H5_Å": 0.97, "bonded": "Ta to 2 N and 4 Ta; N to 1 Ta"}, "after": {"eV_against_the_top_on_the_structures_mesh": -0.21, "parting_Ta1–F2_Å": 5.07, "forming_F2–H5_Å": 0.98, "bonded": "Ta to 2 N and 4 Ta; F to 1 Ta; N to 1 Ta"}}, "at_the_top": {"bonds_to_the_slab_Å": {"Ta1–N(s)": [1.97, 2.12], "Ta1–Ta(s)": [2.77, 2.9, 3.07, 3.22], "N3–Ta(s)": [2.27]}, "own_bonds_Å": {"Ta1–N3": 1.91, "N3–H4": 1.02, "F2–H5": 0.97}, "bader_charge_e": 0.28, "bader_charges_e": {"Ta1": 1.42, "F2": -0.77, "N3": -1.34, "H4": 0.39, "H5": 0.58}, "work_function_eV": {"clean": 4.28, "with_it": 4.22}, "d_band_centre_of_the_bonded_atoms_when_clean_eV": 0.95, "largest_move_of_a_slab_atom_Å": 0.2, "wavenumbers_cm-1": "44i 52 96 98 115 138 187 263 376 543 563 705 722 3067 3458", "structure_Å": "Ta1 0.00 0.00 0.92; F2 1.50 -3.10 2.01; N3 0.41 1.80 1.42; H4 0.30 2.60 2.05; H5 1.84 -2.43 1.38; Ta(s) -1.69 0.00 -1.28; Ta(s) 0.32 -2.67 -0.85; Ta(s) 0.28 2.60 -0.69; N(s) 0.41 0.53 -0.94; Ta(s) 2.52 -0.12 -0.51; N(s) -1.18 -1.59 0.16"}}, "notes": ["HF* has no energy, as it relaxed to F* + H*."], "run_times": ["a search for a fragment's poses with the learned potential PET-MAD (100 atoms): 440 s on 16 vCPUs (Intel Xeon).", "a search for a step's saddles with the learned potential PET-MAD (101 atoms): 1,464 s on 16 vCPUs (Intel Xeon).", "rev-vdW-DF2 search for a saddle and its ends in our DFT code, with the learned potential PET-MAD choosing the steps, 2 runs (101 atoms): 2,658 to 5,546 s each on 16 vCPUs (Intel Xeon).", "rev-vdW-DF2 relaxation of a slab in our DFT code (96 atoms): 72 s on 16 vCPUs (AMD EPYC).", "rev-vdW-DF2 single point on a slab in our DFT code, with a search for lower electronic states, 3 runs (96 to 101 atoms): 51 to 1,028 s each on 16 vCPUs (AMD EPYC, Intel Xeon).", "r²SCAN+rVV10 single point on a slab in our DFT code, with a search for lower electronic states, 2 runs (96 to 101 atoms): 514 to 530 s each on 16 vCPUs (Intel Xeon).", "optB88-vdW single point on a slab in our DFT code, with a search for lower electronic states, 2 runs (96 to 101 atoms): 78 to 220 s each on 16 vCPUs (AMD EPYC, Intel Xeon).", "RPBE single point on a slab in our DFT code, with a search for lower electronic states, 2 runs (96 to 101 atoms): 111 to 153 s each on 16 vCPUs (AMD EPYC, Intel Xeon).", "searches for saddles and their ends with a learned potential, and not DFT (101 atoms): 40 s on one shared H100.", "rev-vdW-DF2 force constants of an adsorbate by finite differences in our DFT code (101 atoms): 1,456 s on 16 vCPUs (Intel Xeon)."]}